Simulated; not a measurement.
{"formula": "Tl3UNp2Te6", "space_group": "C2/m", "property": "refractive index and optical absorption", "method": {"name": "r²SCAN+rVV10 by independent particles, moved to HSE06's gap, without excitons, local fields, phonons or spin–orbit coupling", "program": "dft", "known_error": "In our test on PbTe, whose gap spin–orbit coupling nearly closes, this method falsely made it a solar cell of 28% efficiency."}, "notes": ["Spin–orbit coupling, which is left out, splits a partly filled f shell, and may change the gap and this spectrum markedly.", "The onsets share the error of HSE06's gap. We have no test on such magnets, and in our tests on four magnetic dioxides of actinides HSE06 missed the measured gap by 0.3 eV on average.", "Coordinates of k are in the reciprocal axes of the conventional cell.", "The remaining notes are on the crystal's structure and ground state.", "A partly filled 5f shell has several states in r²SCAN, and a calculation can end in one that is up to 0.1 eV per atom above the lowest, with another gap and another ranking of the magnetic orders.", "The ground state's moments on uranium and neptunium are the spins alone, without the orbital moments that spin–orbit coupling brings. The real moments on uranium and neptunium, and their order, may be quite different, or they may vanish.", "With spin–orbit coupling a gap in r²SCAN+rVV10 is usually too narrow, so it needn't be nearer the real one than the gap without.", "r²SCAN+rVV10 can choose the wrong magnetic order, or give one to a crystal that really has none."], "caution": "Some of these results are doubtful; see the notes after them.", "structure": {"cell": {"a": 7.825, "b": 13.519, "c": 8.506, "beta": 107.7}, "sites": [["Tl", "2a", 0, 0, 0], ["Tl", "4g", 0, 0.3337, 0], ["U", "2d", 0, 0.5, 0.5], ["Np", "4h", 0, 0.1668, 0.5], ["Te", "4i", 0.241, 0, 0.7213], ["Te", "8j", 0.2404, 0.3332, 0.7213]], "relaxed_in": "r²SCAN+rVV10", "starting_structure": "a calculated one from the Alexandria database"}, "values": {"refractive_index_at_long_wavelengths": 3.09, "electronic_permittivity": 9.57, "refractive_index_at_589_nm": 3.39, "refractive_index_at_589_nm_by_polarisation": {"nearly perpendicular to the ab plane": 3.19, "along b": 3.39, "at 8° from a": 3.63}, "birefringence_at_long_wavelengths": 0.369, "birefringence_at_589_nm": 0.435, "abbe_number": null, "onset_of_direct_absorption_at_1_per_μm_eV": 1.39, "onset_above_band_gap_eV": 0.53, "onset_of_direct_absorption_at_10_per_μm_eV": 1.43, "direct_absorption_at_589_nm_per_μm": 12, "efficiency_of_an_ideal_solar_cell_0.5_μm_thick_by_direct_absorption_percent": 17.2}, "ground_state": {"method": "r²SCAN+rVV10", "program": "dft", "energy_above_hull_meV_per_atom": 0, "magnetic_order": "ferromagnetic"}, "notes_on_the_results": {"notes": ["Spin–orbit coupling takes much of r²SCAN+rVV10's gap, so this spectrum, which lacks it, may be far from the real one.", "Every transition is moved up by 0.75 eV, which makes the least direct gap 1.39 eV, as in HSE06. The band gap in HSE06 is 0.86 eV, and without phonons nothing is absorbed between the two.", "The transition across r²SCAN+rVV10's least direct gap, at the zone-boundary point k = (0, 1, 0), is weak: its Kane energy 2|p|²/m is 0.36 eV, as a mean over polarisations. The first transition at that point whose mean Kane energy is 1 eV or more lies 2.20 eV higher. But absorption is strong just above that gap, so the transition across the least direct gap doesn't describe the edge.", "Some polarisation reaches 1 per μm at 1.39 eV, and at 1.74 eV all of them do, a spread of 0.35 eV. The first polarisation lies along a and the last perpendicular to the ab plane, 88° apart.", "Up to 8 eV, the mean ε₂, smoothed by 0.1 eV, has peaks of 4.9 at 1.6 eV, 4.9 at 2.3 eV and 17 at 5.3 eV.", "Light of 589 nm lies above the direct gap, so the index there is the real part of a complex one, which we haven't tested and which can change fast with the wavelength. The mean index doesn't rise from 656 nm to 486, where it is 3.03 and 2.88, so it has no Abbe number.", "Sunlight (AM1.5G) offers 52.1 mA/cm² above the band gap of 0.86 eV, of which a film 500 nm thick on a mirror, with no reflection at its front, absorbs 33.1 by direct transitions. With only the radiative loss of a perfect absorber with that gap, a film's efficiency would be 17.2%. With so indirect a gap a real film also absorbs with a phonon's help, as silicon does, and could be far more efficient. That is as uncertain as the absorption near the edge.", "The shift exceeds the gap that it corrects, so the strength of the absorption near the edge is uncertain. Where that absorption is strong, the index is uncertain too, even at long wavelengths. In a magnet one shift for all transitions is crude, and those within an ion's own shell, which colour many such crystals, are missing. With Tl, uranium and Np, spin–orbit coupling could lower the edge by anything from almost nothing to about 1.2 eV, and no value from this spectrum is corrected for that. If p, d or f levels of Tl, uranium, Np and Te form a band edge, spin–orbit coupling mixes them, which can brighten a weak or forbidden transition, though not one that parity forbids, and can shrink the spread between polarisations. r²SCAN+rVV10 misplaces the f levels of uranium and Np, so the transitions from or to them are unreliable.", "The remaining notes are on the crystal's structure and ground state.", "The gap depends on the magnetic order: on the k-points of the final runs in r²SCAN+rVV10, an order with opposed spins at +5.2 meV per U or Np atom has a gap about 0.4 eV wider than the given order's.", "In r²SCAN+rVV10, a gap as narrow as this crystal's is often half the real one, or less."]}, "run_times": {"this_property": ["HSE06 single point with band energies (12 atoms, 3×3×3 k-mesh, bands at 6 k-points, spin-polarised): 27 min on 16 vCPUs (Intel Xeon).", "HSE06 single point with band energies (12 atoms, 3×3×3 k-mesh, bands at 6 k-points, spin-polarised): 8.9 min on 32 vCPUs (Intel Xeon).", "PBEsol+U single point, 2 runs (12 atoms, 8 k-points, spin-polarised): 32 s to 6.8 min each on 4 vCPUs (Intel Xeon).", "PBEsol+U search for the lowest filling of the orbitals (12 atoms, 8 k-points, spin-polarised, light settings): 4.3 min on 4 vCPUs (Intel Xeon).", "r²SCAN+rVV10 single point with independent-particle optics (12 atoms, 128 k-points, 109 empty bands, k·p interpolation between the k-points, spin-polarised): 22 min on 32 vCPUs (Intel Xeon).", "r²SCAN+rVV10 single point with independent-particle optics (12 atoms, 128 k-points, 1 k-point for the optics, 57 empty bands, spin-polarised): 8.6 min on 16 vCPUs (Intel Xeon).", "Together these used 27 vCPU-hours."]}}